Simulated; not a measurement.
{"formula": "BaGa2Si2O8", "space_group": "C2/c", "property": "point defect", "of": {"defect": "Si on Ga's site", "site": ["Ga", "8f", 0.0762, 0.1239, 0.534]}, "method": {"name": "r²SCAN supercell at one k-point, searched from several starting structures in PBEsol, corrected for its size, and set against HSE06's band edges", "program": "VASP 6.6.1, with our DFT code for the band edges and the permittivity, and pydefect 0.10.1 for the correction", "known_error": "This sort of defect wasn't checked systematically, but donors' levels deeper than 0.1 eV were 0.4 eV from measured ones on average, and anion vacancies' 0.6 eV; formation energies were 0.5 eV off for Schottky and Frenkel pairs, nearly all in halides, and a like calculation of neutral oxygen vacancies was 0.8 eV off."}, "notes": ["The remaining notes are on the crystal's structure and ground state.", "A real form can lie above another if it is made at high pressure or temperature. DFT can also misrank two forms, as r²SCAN puts rutile above anatase, and hcp Co above bcc.", "The gap in r²SCAN is typically 20 to 30% too narrow, by our tests."], "caution": "Some of these results are doubtful; see the notes after them.", "values": {"host_band_gap_eV": 6.0, "stable_charges": [1], "further_charges_may_be_stable": true, "transition_levels": [], "formation_energy_with_fermi_level_at_valence_band_top_eV": {"+1": -4.21}, "formation_energy_with_fermi_level_in_mid_gap_eV": -1.21, "growth_for_these_energies": {"favours_the_defect": "most", "chemical_potentials_from_elements_at_0_K_eV": {"Si": -1.91, "Ga": 0.0}, "in_equilibrium_with": ["elemental Ga", "solid BaSi₂O₅ from the Materials Project", "solid SiO₂ from the Materials Project"]}, "opposite_growth": {"chemical_potentials_from_elements_at_0_K_eV": {"Si": -7.19, "Ga": -3.57}, "in_equilibrium_with": ["O₂ gas at 1000 K and 1 bar", "solid BaGa₄O₇ (structure by analogy)"], "adds_to_formation_energy_eV": 1.71}}, "structure": {"cell": {"a": 13.497, "b": 13.243, "c": 8.75, "beta": 100.86}, "sites": [["Ba", "8f", 0.1861, 0.2499, 0.2157], ["Ga", "8f", 0.0762, 0.1239, 0.534], ["Ga", "8f", 0.1301, 0.434, 0.886], ["Si", "8f", 0.0766, 0.3621, 0.5204], ["Si", "8f", 0.1444, 0.0706, 0.9046], ["O", "8f", 0.0447, 0.3676, 0.9917], ["O", "8f", 0.0604, 0.1172, 0.9967], ["O", "8f", 0.1072, 0.2496, 0.4689], ["O", "8f", 0.1159, 0.4308, 0.3894], ["O", "8f", 0.1353, 0.051, 0.3984], ["O", "8f", 0.1376, 0.3838, 0.6951], ["O", "8f", 0.1425, 0.1187, 0.7341], ["O", "8f", 0.2499, 0.1159, 0.0043]], "relaxed_in": "r²SCAN", "starting_structure": "a measured one from the Crystallography Open Database"}, "ground_state": {"method": "r²SCAN", "program": "our DFT code", "energy_above_hull_meV_per_atom": 10, "magnetic_order": "none"}, "notes_on_the_results": {"notes": ["Charges from +1 to −1 were calculated, in a supercell of 104 atoms whose images lie 12.0 Å apart. There, at one mean-value k-point, away from Γ, VASP relaxed 13 defect structures with PBEsol, and then, with r²SCAN, the best at each charge that the defect held. A relaxation stops, often at its first step in the second functional, once it is predicted to gain under 4 meV more in the first or 8 meV in the second, and that gain is counted. One that runs out of steps may have up to 50 meV left. The size correction (after Kumagai and Oba) uses a static permittivity of 6.3 to 9.7 by axis. Of two sites it is on the one that is lowest at a charge of +1, by 0.00 eV in PBEsol. Its other charges were started only there, and on another site its levels may differ.", "Aligned by the mean electrostatic potential, HSE06's valence-band top lies 0.84 eV below r²SCAN's, and its conduction-band bottom 0.37 eV above r²SCAN's, whose gap is 4.80 eV with the supercell's settings. Unless it is said below, a deep level stays put while those edges move, so its depth changes by that edge's shift.", "At a charge of +1, it has 4 O at 1.62 Å, where Ga had 4 O at 1.82 Å. At a charge of −1, it has 4 O at 1.70 to 1.81 Å, where Ga had 4 O at 1.82 Å, and lies 0.5 Å off the site, and 2 O atoms have moved 0.8 to 1.0 Å off their sites.", "These further numbers aren't settled. At a charge of 0 the search for a trapped electron found one that is bound by 0.81 eV, but only 23% of it lies on its leading atom. The distortion that traps the electron costs 2.21 eV, so that its light would peak at 2.97 eV.", "At a charge of −1, but for the move of the conduction-band bottom to HSE06's, electrons are bound hardly more deeply than in the perfect crystal, if at all, and may lie on the host. So that charge isn't counted. Whether a charge more negative than +1 is stable isn't known, since that turns on an energy that this method can't give.", "These numbers aren't settled, and are only for information. With the Fermi level at the valence-band top, the formation energy came out at 7.47 eV at a charge of −1. Counted from the valence-band top, the runs put the level (+1/−1) at 5.84 eV.", "O₂ is taken as no richer than at 1000 K and 1 bar, and all else is at 0 K. With the Fermi level less than 4.21 eV above the valence-band top its energy is below zero, so it would form until it had pushed the Fermi level back.", "Only the nearest neighbours are listed, so longer bonds may be left out. HSE06 often makes so wide a gap too narrow, by a few tenths of an eV or, in the widest, by over 2 eV, so levels may lie further from one edge or both than is given, and one just inside the true gap may be missed. The edges' error also passes into the formation energies of charged states, and of those with a shallow or localised carrier.", "The remaining notes are on the crystal's structure and ground state.", "The crystal lies 10 meV per atom above another structure of this formula, one built by analogy with a form of BaAl₂Si₂O₈, in space group P2_1/c."]}, "run_times": {"this_property": ["Our DFT code, r²SCAN single point (52 atoms, 18 k-points): 15 s on 16 vCPUs (AMD EPYC).", "Our DFT code, HSE06 single point (52 atoms, 8 k-points): 4.4 min on 32 vCPUs (AMD EPYC).", "Our DFT code, r²SCAN single point with band energies (52 atoms, 30 k-points, bands at 4 k-points): 23 s on 16 vCPUs (AMD EPYC).", "Our DFT code, r²SCAN DFPT Γ-point phonons, permittivity and Born charges with their ground state (52 atoms, 18 k-points, further k-points of its own for the field's response): 5.2 min on 16 vCPUs (Intel Xeon).", "pydefect, finite-size charge corrections, 19 runs: 2 to 4 s each on 4 vCPUs, summing to 50 s.", "Its runs, timed or not, include those on the perfect crystal, and any on an element, but not those behind its hull of competing phases."]}}